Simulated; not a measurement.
{"formula": "Ag3OsI2F6", "space_group": "C2/m", "property": "electric field gradients and quadrupole couplings", "method": {"name": "r²SCAN", "program": "dft", "known_error": "These runs use the DFT code's usual PAW data, as the ground state did."}, "notes": ["The gradients are for atoms at rest. Vzz is the tensor's principal value of largest size. A coupling is the size of eQVzz/h, for the isotope's tabulated quadrupole moment Q (Stone, IAEA, INDC(NDS)-0833, 2021). A site's number counts its element's sites in the structure's order.", "Spin–orbit coupling is left out, which can move the gradients at and beside Os and I. In our tests it moved some heavy elements' by next to nothing, and Bi's in Bi₂Se₃ by over half.", "We haven't compared a gradient at Os with measurement, so the known error doesn't cover it.", "The gradients are those of the magnetic state, whose order, uneven filling of the orbitals or slight distortion can give a site a gradient or an asymmetry that the structure's symmetry forbids. Where it makes a site's atoms differ, the largest is given. An NQR line leaves out the hyperfine field of that order, which would split it.", "The gradient at Os depends on how its open d shell is filled, which spin–orbit coupling, left out here, can change. In our tests on four salts of Fe with nearly degenerate d orbitals, the splittings were mostly 1.6 to 3 times too large.", "The remaining notes are on the crystal's structure and ground state.", "With spin–orbit coupling a gap in r²SCAN is usually too narrow, so it needn't be nearer the real one than the gap without.", "The magnetic orders were compared without spin–orbit coupling, which is strong on Os, and can change which is lowest.", "r²SCAN can choose the wrong magnetic order, or give one to a crystal that really has none."], "caution": "The crystal's structure or ground state is in some doubt; see the notes after the results.", "structure": {"cell": {"a": 14.021, "b": 7.342, "c": 4.836, "beta": 92.29}, "sites": [["Ag", "2a", 0, 0, 0], ["Ag", "4f", 0.25, 0.25, 0.5], ["Os", "2d", 0, 0.5, 0.5], ["I", "4i", 0.1899, 0, 0.12], ["F", "4i", 0.3888, 0, 0.7091], ["F", "8j", 0.0571, 0.3152, 0.7239]], "relaxed_in": "r²SCAN", "starting_structure": "a calculated one from the Alexandria database"}, "values": {"sites": {"Ag1": {"Vzz_1e21_V_per_m2": -13.1, "asymmetry": 0.4}, "Ag2": {"Vzz_1e21_V_per_m2": -13.2, "asymmetry": 0.18}, "Os": {"Vzz_1e21_V_per_m2": 3.86, "asymmetry": 0.32, "Vzz_axis": "at 54° to its shortest bond (to F)", "isotope": "189Os", "quadrupole_coupling_size_MHz": 80.2, "highest_NQR_line_MHz": 40.8}, "I": {"Vzz_1e21_V_per_m2": 21.2, "asymmetry": 0.57, "isotope": "127I", "quadrupole_coupling_size_MHz": 353, "highest_NQR_line_MHz": 100}, "F1": {"Vzz_1e21_V_per_m2": 13.1, "asymmetry": 0.0}, "F2": {"Vzz_1e21_V_per_m2": 13.6, "asymmetry": 0.1}}}, "ground_state": {"method": "r²SCAN", "program": "dft", "energy_above_hull_meV_per_atom": 0, "magnetic_order": "antiferromagnetic"}, "notes_on_the_results": {"notes": ["By Löwdin's projections in the DFT code, Os's d orbitals hold 5.36 electrons, and dxy + dx²−y² − (dxz + dyz)/2 − dz² is −0.02, with z along the axis of Vzz. These counts move charge from anions to cations, so they compare only between sites with like neighbours, and to about 0.03 electron. A positive imbalance makes Vzz more positive, but uneven p orbitals, which aren't counted, often outweigh it.", "The remaining notes are on the crystal's structure and ground state.", "The ground state's band edges weren't searched for again with spin–orbit coupling, so its gap with that may be too wide.", "Without a U, the gap in r²SCAN of a compound with moments on an open d shell can be several times too narrow."]}, "run_times": {"this_property": ["r²SCAN single point with electric field gradients (24 atoms, 75 k-points, spin-polarised): 2.1 min on 16 vCPUs (Intel Xeon).", "r²SCAN single point (24 atoms, 75 k-points, spin-polarised): 57 s on 16 vCPUs (Intel Xeon).", "Together these used 49 vCPU-minutes."]}}